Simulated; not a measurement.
{"formula": "Cu2ZnF8", "space_group": "P2_1/c", "property": "spin–orbit splittings at the band edges", "method": {"name": "r²SCAN with spin–orbit coupling", "program": "dft", "known_error": "In our tests on 11 semiconductors with no atom heavier than tellurium, r²SCAN's split-off energies were typically 5% under the measured ones (in Carrier and Wei, arXiv:cond-mat/0403409), while its gaps are usually too narrow, and its spin splittings have had only one test against measurement (Sakano et al., arXiv:1205.3005)."}, "notes": ["The bands, and so the gap, were made self-consistent with spin–orbit coupling, with no atom moved.", "The crystal has an inversion, which with time reversal keeps every level twofold, so no band's spins are split.", "Coordinates of k are in the reciprocal axes of the conventional cell.", "The remaining notes are on the crystal's structure and ground state.", "In our tests on oxides and fluorides of Cu or Ag that is beyond divalent, the gap in r²SCAN was typically 45 to 65% narrower than HSE06's, which may itself be too wide."], "structure": {"cell": {"a": 5.303, "b": 4.926, "c": 10.636, "beta": 108.76}, "sites": [["Cu", "4e", 0.3719, 0.2404, 0.3148], ["Zn", "2a", 0, 0, 0], ["F", "4e", 0.0859, 0.2029, 0.1736], ["F", "4e", 0.1715, 0.2224, 0.4193], ["F", "4e", 0.3413, 0.7154, 0.5452], ["F", "4e", 0.4293, 0.7493, 0.2884]], "relaxed_in": "r²SCAN", "starting_structure": "a guess, made by putting other elements into another crystal's structure, and relaxing or resizing it with learned potentials"}, "values": {"r²SCAN_gap_without_the_coupling_eV": 0.96, "r²SCAN_gap_with_the_coupling_eV": 0.95, "valence_top_at": "zone-boundary point k = (0, 0.5, 0.5)", "conduction_bottom_at": "zone-boundary point k = (0.5, 0, 0)", "valence_spin_splitting_meV": 0, "valence_spin_splitting_coefficient_α_eV_Å": 0, "conduction_spin_splitting_meV": 0, "conduction_spin_splitting_coefficient_α_eV_Å": 0}, "ground_state": {"method": "r²SCAN", "program": "dft", "energy_above_hull_meV_per_atom": 94, "magnetic_order": "none"}, "notes_on_the_results": {"notes": ["Without the coupling, neither edge is a threefold level that lies clear of the other bands, so no split-off energy is given."]}, "run_times": {"this_property": ["r²SCAN+SOC single point with band energies (22 atoms, 60 k-points, with a search for the band edges over many further k-points): 28 s on 16 vCPUs (AMD EPYC)."]}}